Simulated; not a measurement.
{"formula": "K4PbNp3O12", "space_group": "Im-3m", "property": "band gap", "method": {"name": "HSE06, without phonons or spin–orbit coupling", "program": "dft", "known_error": "We have no test on such magnets, and in our tests on four magnetic dioxides of actinides HSE06 missed the measured gap by 0.3 eV on average."}, "notes": ["Spin–orbit coupling, which is left out, splits a partly filled f shell, and may change this gap markedly.", "The remaining notes are on the crystal's structure and ground state.", "A partly filled 5f shell has several states in r²SCAN, and a calculation can end in one that is up to 0.1 eV per atom above the lowest, with another gap and another ranking of the magnetic orders.", "The ground state's moments on neptunium are the spins alone, without the orbital moments that spin–orbit coupling brings. The real moments on neptunium, and their order, may be quite different, or they may vanish.", "r²SCAN puts the filled 5f levels of neptunium too high and the empty ones too low, so the real gap may be much wider than r²SCAN's, as it was by 1.5 to 2 eV in our tests of three dioxides.", "r²SCAN can choose the wrong magnetic order, or give one to a crystal that really has none."], "caution": "The crystal's structure or ground state is in some doubt; see the notes after the results.", "values": {"band_gap_eV": 2.93, "gap_type": null, "least_direct_gap_eV": null, "band_gap_with_spin_orbit_eV": null}, "structure": {"cell": {"a": 8.653}, "sites": [["K", "8c", 0.25, 0.25, 0.25], ["Pb", "2a", 0, 0, 0], ["Np", "6b", 0, 0.5, 0.5], ["O", "12d", 0.25, 0, 0.5], ["O", "12e", 0.2795, 0, 0]], "relaxed_in": "r²SCAN", "starting_structure": "a calculated one from the Alexandria database"}, "ground_state": {"method": "r²SCAN", "program": "dft", "energy_above_hull_meV_per_atom": 0, "band_gap_eV": 1.65, "band_gap_with_spin_orbit_eV": 1.16, "magnetic_order": "antiferromagnetic"}, "notes_on_the_results": {"notes": ["Whether the gap is direct is left open, since the calculated cell, of 40 atoms, is nearly 8 copies of a smaller one, whose bands it folds together.", "HSE06 with spin–orbit coupling isn't set up here for magnets. The change that the coupling makes in r²SCAN would leave a gap of 2.44 eV, but what it does to this partly filled shell there needn't hold in HSE06.", "The remaining notes are on the crystal's structure and ground state.", "The ground state's band edges weren't searched for again with spin–orbit coupling, so its gap with that may be too wide."]}, "run_times": {"this_property": ["HSE06 single point with band energies, 2 runs (40 atoms, 3×3×3 k-mesh, bands at 3 k-points, spin-polarised): 4.6 to 7.5 min each on 32 vCPUs.", "PBEsol+U single point, 2 runs (40 atoms, 4 k-points, spin-polarised): 28 to 29 s each on 4 vCPUs (Intel Xeon).", "PBEsol+U search for the lowest filling of the orbitals (40 atoms, 4 k-points, spin-polarised, light settings): 33 s on 4 vCPUs (Intel Xeon).", "Together these used 6.5 vCPU-hours."]}}